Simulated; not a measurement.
{"title": "Dissociative adsorption, on bare Co(0001): WF₆ dissociates at its bond to F", "sort": "dissociative adsorption", "process": "Steps of this sort occur in chemical vapour and atomic layer deposition. These molecules and this surface are one of many combinations that were calculated for comparison, and need not be a working process.", "equation": "WF₆ → WF₅* + F*", "notation": "A star marks what is bound to the surface.", "surface": "bare Co(0001)", "molecules": ["WF₆, tungsten hexafluoride"], "series": [{"series": "on several surfaces: WF₆ dissociates at its bond to F", "what_changes": "the surface", "here": "bare Co(0001)"}, {"series": "on bare Co(0001): MF₆ dissociates at its bond to F", "what_changes": "the central atom M", "here": "W"}, {"series": "on bare Co(0001): WL₆ dissociates at its bond to L", "what_changes": "the ligand L", "here": "F"}, {"series": "on bare Co(0001): WF₆ loses one F after another, the first as it arrives from the gas", "what_changes": "the number of ligands already lost", "here": 0}], "method": {"slab": "The slab was cut from the bulk crystal, with 4 atomic layers. The lowest 2 are held at the bulk's places. The cell has r²SCAN+rVV10's own lattice constants. For this record DFT relaxed all but the 32 held atoms of the slab's 64 (Co₆₄), in a periodic cell of 9.85 by 9.85 Å at 120° (0.84 nm²) that is 22.5 Å high.", "dft": "Plane-wave PAW DFT in our DFT code, with a cutoff of 570 eV (around which the plane waves fade out), a 3×3 mesh of k-points shifted from Γ by 0.5 and 0.5 of a step, Gaussian smearing of 0.2 eV and a dipole correction. Each gas is one molecule in a box, at the same cutoff. Structures were converged on r²SCAN+rVV10's own forces, to 0.03 eV/Å unless a doubt says otherwise, by our optimiser, in which a learned potential only chooses the next point. Each energy is then a single point with a search for lower electronic states, magnetic ones included. That search keeps the metal's magnetic order.", "search": "Paths were searched with the potential PET-MAD (PET-MAD-S 1.6, learned from r²SCAN without spin), with D3(BJ) added. From 6 choices of reacting atoms it relaxed 224 poses with the bonds half made, tried to climb from 32 of them to saddles, and drove the bonds from 20 other starts, and found 31 paths, repeats included. The choices were of these sorts: over one Co atom; with the molecule's W brought to a Co atom bonded to nine Co, and its F to a Co atom bonded to nine Co; with only the ligand brought to a Co atom bonded to nine Co. A second learned potential made 179 further searches for saddles and relaxed 200 poses of the adsorbed gas. The path that is given began as the second potential's proposal. 6 of the lowest paths were then tried in DFT. The record gives one that runs downhill from the gas if there is one, and otherwise the lowest, preferring those without side reactions. Each saddle has a negative curvature in DFT, and was followed down on both sides. A lower path, or another reaction altogether, may exist. Any barrier between the gas and the path's start wasn't searched for in DFT.", "zero_point_terms": "They are harmonic, from the vibrations of 8 atoms at and around the reacting bonds, with all the others held. Each is for r²SCAN+rVV10's own states, and needn't suit a method whose value is between others.", "warnings": "The optimiser's points go through the program's interface for dynamics, which can warn of a trajectory's energy whenever the search jumps to an unrelated structure. A real change of electronic state at a given structure shows against its single point, and is then listed as a doubt."}, "known_errors": ["This sort of step missed our check against measurements. Against 10 barriers from the gas to the dissociation of H₂, CH₄ and NH₃ on elemental metals, derived from experiments, r²SCAN+rVV10 was off by 0.34 eV on average (55% of their mean size), and too low in 9. Of 24 differences over 0.3 eV between those cases, r²SCAN+rVV10 had the right sign in 24, and was off by 0.26 eV (35%) on average. Most of the references are for a rigid face, where ours relaxes. That of H₂ on Ru is on the way in from the gas, where ours is a later saddle. No precursor was checked.", "In 97 random steps of this kind, searched with one potential, a second search with twice the tries found a path more than 0.1 eV lower, or one with no barrier, in 16, where barriers averaged 0.9 eV. Three slower ones hadn't ended, and neither search can find a mechanism that wasn't among its routes.", "On our structures, mostly of non-metals, VASP's single points repeated 133 of r²SCAN+rVV10's barriers to 0.008 eV on average (1% of their mean size), and 159 reaction energies to 0.012 eV (1%). A finer k-mesh moved such values by under 0.01 eV on average (under 1%), and by 0.17 eV at most.", "Energies are electronic ones, extrapolated to no smearing, with no zero-point, thermal or entropy terms and no spin–orbit coupling. They hold for this slab and coverage, and the slab's size wasn't varied for this case."], "doubts": ["Some of these results are doubtful; see the notes after them."], "reacting_bonds": {"site_and_mechanism": "over one Co atom", "bonds_to_break": ["W65–F67"], "pairs_that_the_search_drew_together": ["W65–Co52", "F67–Co52"]}, "outcome": "One saddle was found on the path.", "values": [{"quantity": "barrier, for a later part of the step", "definition": "The energy of the saddle less that of the path's start.", "eV": {"r²SCAN+rVV10": 0.1, "rev-vdW-DF2": 0.03, "RPBE": -0.03}, "agreement": "The slab's 2 methods with dispersion span 0.07 eV.", "zero_point_term_to_add_eV": {"r²SCAN+rVV10": -0.02}}, {"quantity": "saddle's energy from the gas, for a later part of the step", "definition": "The energy of the saddle less that of the reactants apart. It's negative where the saddle lies below the gas's level.", "eV": {"r²SCAN+rVV10": -0.73, "rev-vdW-DF2": -0.14, "RPBE": 1.48}, "zero_point_term_to_add_eV": {"r²SCAN+rVV10": -0.02}}, {"quantity": "reverse barrier, for a part of the step", "definition": "The energy of the saddle less that of the path's end.", "eV": {"r²SCAN+rVV10": 0.22, "rev-vdW-DF2": 0.2, "RPBE": 0.2}, "agreement": "The slab's 2 methods with dispersion span 0.02 eV, or 9% of r²SCAN+rVV10's value.", "zero_point_term_to_add_eV": {"r²SCAN+rVV10": -0.01}}, {"quantity": "largest rise", "definition": "Each method's own largest rise from one state to a later one, between the reactants and the products, among the states that it calculated. In r²SCAN+rVV10 it's from the path's start to the saddle.", "eV": {"r²SCAN+rVV10": 0.1, "rev-vdW-DF2": 0.03, "RPBE": 1.5}, "agreement": "The slab's 2 methods with dispersion span 0.07 eV.", "zero_point_term_to_add_eV": {"r²SCAN+rVV10": -0.02}}, {"quantity": "reaction energy", "definition": "The energy of the path's end less that of the reactants apart. It's negative where the step releases energy. The product is the minimum in which this path ends, and may not be the lowest.", "eV": {"r²SCAN+rVV10": -0.95, "rev-vdW-DF2": -0.34, "RPBE": 1.28}, "zero_point_term_to_add_eV": {"r²SCAN+rVV10": -0.01}}, {"quantity": "reaction energy to the lowest product found", "definition": "The same equation's energy, to the lowest product of a separate search over sites and conformers, which a learned potential proposed and DFT relaxed. No path to that product was calculated. This case's series take this value. Its route or site, before it relaxed: with the molecule's W brought to a Co atom bonded to nine Co, and its F to a Co atom bonded to nine Co. In it W65 is bonded to F69, F67, F70, F68, F71, Co56, Co57 and Co60; F66 is bonded to Co64, Co49 and Co52.", "eV": {"r²SCAN+rVV10": -1.27, "rev-vdW-DF2": -0.52, "RPBE": 1.15}}], "rate_constants": {"about": "log₁₀ of rates in s⁻¹ over one saddle at one site, by harmonic transition-state theory. Each takes its method's energies, and r²SCAN+rVV10's quantum vibrations of the atoms that the zero-point terms cover, with those under 50 cm⁻¹ raised to that. The spread is that of the methods with dispersion. It isn't the whole error, since tunnelling, other paths, anharmonic motion and the other atoms' entropy are left out. None is given where a barrier is too low for the theory, or from a molecule that the method binds by under 3kT. They haven't been checked against measurements, and aren't rates of growth or etching.", "tables": [{"of": "From the gas over the saddle. It's for a free site and an ideal gas at 1 Torr, and holds while adsorbed molecules mostly desorb again. None is given where they would mostly fill the site. That saddle is only a later part's, and an earlier one may lie higher.", "rates": [{"celsius": 100, "log10_per_second": {"r²SCAN+rVV10": null, "rev-vdW-DF2": 1.9, "RPBE": -19.9}}, {"celsius": 200, "log10_per_second": {"r²SCAN+rVV10": null, "rev-vdW-DF2": 1.6, "RPBE": -15.5}}, {"celsius": 300, "log10_per_second": {"r²SCAN+rVV10": null, "rev-vdW-DF2": 1.5, "RPBE": -12.7}}, {"celsius": 400, "log10_per_second": {"r²SCAN+rVV10": null, "rev-vdW-DF2": 1.4, "RPBE": -10.6}}]}, {"of": "From the path's start over the saddle. The molecule can desorb instead, so this doesn't rank gases by how readily they react. That saddle is only a later part's, and an earlier one may lie higher.", "rates": [{"celsius": 100, "log10_per_second": {"r²SCAN+rVV10": 11.6, "rev-vdW-DF2": null, "RPBE": null}}, {"celsius": 200, "log10_per_second": {"r²SCAN+rVV10": 11.9, "rev-vdW-DF2": null, "RPBE": null}}, {"celsius": 300, "log10_per_second": {"r²SCAN+rVV10": 12.0, "rev-vdW-DF2": null, "RPBE": null}}, {"celsius": 400, "log10_per_second": {"r²SCAN+rVV10": 12.2, "rev-vdW-DF2": null, "RPBE": null}}]}, {"of": "Backwards from the path's end over the saddle. That saddle is only a later part's, and an earlier one may lie higher.", "rates": [{"celsius": 100, "log10_per_second": {"r²SCAN+rVV10": 9.6, "rev-vdW-DF2": 9.7, "RPBE": 9.8}, "spread_in_decades": 0.1}, {"celsius": 200, "log10_per_second": {"r²SCAN+rVV10": 10.2, "rev-vdW-DF2": 10.3, "RPBE": 10.4}, "spread_in_decades": 0.1}, {"celsius": 300, "log10_per_second": {"r²SCAN+rVV10": 10.6, "rev-vdW-DF2": 10.7, "RPBE": 10.7}, "spread_in_decades": 0.1}, {"celsius": 400, "log10_per_second": {"r²SCAN+rVV10": 10.9, "rev-vdW-DF2": 11.0, "RPBE": 11.0}, "spread_in_decades": 0.1}]}]}, "notes": ["In the potential, 1 of the 31 paths that were found reached the product with no saddle."], "states": {"about": "All of these are r²SCAN+rVV10's, unless a key names another method. An atom's number is its place in the cell, and a bonded neighbour is any atom within about 1.3 times the sum of the covalent radii, which at a saddle can be a mere contact. Energies count from the surface before the step, with any arriving gas far away. An imaginary wavenumber is from DFT's curvature along a direction that the optimiser's model gave, so its size is a lower limit. Atoms' moments are Hirshfeld's. Where a molecule has no bound empty level, its LUMO is a state of its box. A d band's centre is taken from 10 eV below the Fermi level to 5 eV above. The dipole is the whole cell's, and is positive where its positive end is on top.", "in_order": [{"state": "the surface before the step", "is": "a minimum", "bonded_neighbours_Å": {"Co52": "9 Co at 2.39 to 2.46"}, "bader_charges_e": {"Co52": -0.02}, "moments_muB": {"cell": 114.56, "Co52": 1.8}, "work_function_eV": 5.11, "d_band_centres_from_the_fermi_level_eV": {"Co52": -1.72}, "cell's_moment_by_method_muB": {"r²SCAN+rVV10": 114.6, "rev-vdW-DF2": 106.6, "RPBE": 107.5}, "dipole_e_Å": 0.02}, {"state": "the arriving gas", "is": "a molecule of WF₆", "lengths_Å": {"W65–F67": 1.84}, "bonded_neighbours_Å": {"W65": "F71 1.84, F70 1.84, F69 1.84, F66 1.84, F67 1.84, F68 1.84", "F67": "W65 1.84"}, "bader_charges_e": {"W65": 3.51, "F67": -0.58}, "homo_lumo_gap_eV": {"r²SCAN+rVV10": 5.94}}, {"state": "the path's start", "is": "a minimum", "energy_eV": -0.83, "lengths_Å": {"W65–F67": 2.21, "W65–Co52": 2.34, "F67–Co52": 2.52}, "bonded_neighbours_Å": {"Co52": "9 Co at 2.28 to 2.52, W65 2.34", "W65": "F66 1.87, F68 1.94, F69 1.94, F71 1.99, F70 1.99, F67 2.21, Co52 2.34, Co63 2.86, Co64 2.86", "F67": "Co56 2.12, Co53 2.13, W65 2.21"}, "bader_charges_e": {"Co52": -0.22, "W65": 2.65, "F67": -0.7, "sum over the atoms from the gas": -1.3}, "moments_muB": {"cell": 114.58, "Co52": 1.43, "W65": -0.53, "F67": 0.05}, "work_function_eV": 5.91, "dipole_e_Å": -0.35, "other_bonds_since_the_reactants": "Co49–F70, Co51–F71, Co53–F67, Co56–F67, Co63–W65, Co63–F69, Co64–W65 and Co64–F68 formed"}, {"state": "the saddle", "is": "a saddle", "energy_eV": -0.73, "lengths_Å": {"W65–F67": 2.79, "W65–Co52": 2.34, "F67–Co52": 2.76}, "imaginary_wavenumber_per_cm": 100, "bonded_neighbours_Å": {"Co52": "9 Co at 2.32 to 2.54, W65 2.34", "W65": "F66 1.86, F68 1.93, F69 1.93, F71 1.97, F70 1.97, Co52 2.34, Co64 2.86, Co63 2.86", "F67": "Co56 1.99, Co53 1.99"}, "bader_charges_e": {"Co52": -0.21, "W65": 2.56, "F67": -0.71, "sum over the atoms from the gas": -1.41}, "moments_muB": {"cell": 114.69, "Co52": 1.37, "W65": -0.47, "F67": 0.08}, "work_function_eV": 5.75, "dipole_e_Å": -0.27, "other_bonds_since_the_reactants": "Co49–F70, Co51–F71, Co53–F67, Co56–F67, Co63–W65, Co63–F69, Co64–W65 and Co64–F68 formed"}, {"state": "the path's end", "is": "a minimum", "energy_eV": -0.95, "lengths_Å": {"W65–F67": 3.59, "W65–Co52": 2.28, "F67–Co52": 3.34}, "bonded_neighbours_Å": {"Co52": "W65 2.28, 9 Co at 2.34 to 2.50", "W65": "F66 1.85, F69 1.94, F68 1.94, F71 2.00, F70 2.00, Co52 2.28, Co64 2.88, Co63 2.88", "F67": "Co57 2.02, Co56 2.05, Co53 2.05"}, "bader_charges_e": {"Co52": -0.28, "W65": 2.44, "F67": -0.7, "sum over the atoms from the gas": -1.56}, "moments_muB": {"cell": 114.92, "Co52": 1.27, "W65": -0.38, "F67": 0.11}, "work_function_eV": 5.6, "dipole_e_Å": -0.2, "other_bonds_since_the_reactants": "Co49–F70, Co51–F71, Co53–F67, Co56–F67, Co57–F67, Co63–W65, Co63–F69, Co64–W65 and 1 more formed"}]}, "structures": {"about": "Positions in Å of the reacting groups and the atoms that hold them, with the vacuum along +z. The slab is periodic in its plane, so two bonded atoms may be printed a cell apart. The minima and saddles are r²SCAN+rVV10's.", "the path's start": "Co49 -3.69 9.25 12.12; Co51 -1.23 4.99 12.12; Co52 -2.47 7.11 11.80; Co53 -1.21 9.27 12.08; Co56 0.03 7.13 12.08; Co57 1.27 9.27 11.96; Co63 -3.73 4.94 12.07; Co64 -4.98 7.11 12.07; W65 -2.95 6.83 14.07; F66 -2.38 7.16 15.82; F67 -1.06 7.92 13.71; F68 -4.88 7.05 14.19; F69 -3.73 5.05 14.19; F70 -3.30 8.79 14.13; F71 -1.44 5.55 14.13", "the saddle": "Co49 -3.68 9.25 12.11; Co51 -1.23 5.00 12.11; Co52 -2.50 7.09 11.87; Co53 -1.20 9.26 12.07; Co56 0.03 7.14 12.07; Co57 1.27 9.27 11.95; Co63 -3.74 4.93 12.05; Co64 -4.99 7.10 12.05; W65 -3.04 6.78 14.13; F66 -2.25 7.24 15.74; F67 -0.66 8.15 13.64; F68 -4.96 7.03 14.20; F69 -3.79 5.00 14.20; F70 -3.28 8.74 14.13; F71 -1.46 5.60 14.13", "the path's end": "Co49 -3.67 9.26 12.10; Co51 -1.21 5.00 12.10; Co52 -2.48 7.10 11.92; Co53 -1.22 9.24 12.06; Co56 0.00 7.13 12.06; Co57 1.26 9.26 12.06; Co63 -3.73 4.94 12.05; Co64 -4.99 7.11 12.05; W65 -3.01 6.80 14.12; F66 -1.94 7.42 15.50; F67 0.06 8.57 13.52; F68 -4.93 7.05 14.19; F69 -3.76 5.02 14.20; F70 -3.31 8.78 14.12; F71 -1.44 5.56 14.12"}, "notes_on_the_results": {"doubts": ["At the path's start W65–F67 lengthened by over a fifth already. No saddle was located for that, and one may lie higher."]}, "run_times": ["search for the step's paths with the learned potential PET-MAD and D3(BJ) (71 atoms): 4,826 s on 16 vCPUs (AMD EPYC).", "first guesses at the step's saddles with the learned potential PET-MAD and D3(BJ) (71 atoms): 397 s on 16 vCPUs (AMD EPYC).", "searches for saddles and their ends with a learned potential, and not DFT, 3 runs (71 atoms): 31 to 232 s each on one shared H100.", "turning groups about their bonds, with no energies: 2 s on 4 vCPUs (AMD EPYC).", "relaxations with a learned potential, and not DFT, 2 runs (71 atoms): 42 to 53 s each on one shared H100.", "checks of the proposed structures with the learned potential PET-MAD and D3(BJ), 2 runs (71 atoms): 18 to 151 s each on 8 vCPUs (AMD EPYC).", "r²SCAN+rVV10 relaxation in our DFT code, with the learned potential PET-OMat choosing the steps (64 atoms): 610 s on 16 vCPUs (AMD EPYC).", "r²SCAN+rVV10 single point in our DFT code, with a search for lower electronic states, 11 runs (64 to 71 atoms): 465 to 1,963 s each on 16 vCPUs (AMD EPYC, AMD EPYC 9755, Intel Xeon, Intel Xeon 6975P-C).", "r²SCAN+rVV10 relaxation of a molecule in our DFT code, with the learned potential PET-MAD choosing the steps (7 atoms): 19 s on 8 vCPUs (AMD EPYC).", "r²SCAN+rVV10 single point of a molecule in our DFT code, with a search for lower electronic states (7 atoms): 31 s on 8 vCPUs (AMD EPYC).", "r²SCAN+rVV10 search for saddles and their ends in our DFT code, with the learned potential PET-MAD choosing the steps (71 atoms): 8,789 s on 16 vCPUs (AMD EPYC).", "r²SCAN+rVV10 relaxation in our DFT code, with the learned potential PET-MAD choosing the steps, 7 runs (71 atoms): 987 to 4,469 s each on 16 vCPUs (Intel Xeon).", "search for the lowest product with the learned potential PET-MAD and D3(BJ) (71 atoms): 324 s on 16 vCPUs (AMD EPYC).", "rev-vdW-DF2 single point in our DFT code, with a search for lower electronic states, 2 runs (64 to 71 atoms): 136 to 294 s each on 16 vCPUs (AMD EPYC, Intel Xeon 6975P-C).", "RPBE single point in our DFT code, with a search for lower electronic states, 2 runs (64 to 71 atoms): 123 to 284 s each on 16 vCPUs (AMD EPYC, Intel Xeon 6975P-C).", "rev-vdW-DF2 single point of a molecule in our DFT code, with a search for lower electronic states (7 atoms): 14 s on 8 vCPUs (AMD EPYC).", "RPBE single point of a molecule in our DFT code, with a search for lower electronic states (7 atoms): 11 s on 8 vCPUs (AMD EPYC).", "rev-vdW-DF2 single points on 3 structures in our DFT code, with a search for lower electronic states (71 atoms): 654 s on 16 vCPUs (AMD EPYC).", "RPBE single points on 3 structures in our DFT code, with a search for lower electronic states (71 atoms): 681 s on 16 vCPUs (AMD EPYC).", "r²SCAN+rVV10 force constants by finite differences in our DFT code, 4 runs (64 to 71 atoms): 962 to 6,634 s each on 16 vCPUs (Intel Xeon).", "r²SCAN+rVV10 force constants by finite differences in our DFT code (7 atoms): 131 s on 8 vCPUs (AMD EPYC)."]}